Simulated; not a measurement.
{"formula": "Sc3Pd2Zn7", "space_group": "R-3m", "property": "orbital make-up of the electronic states", "method": {"name": "r²SCAN, with Löwdin's projections of the states", "program": "our DFT code", "known_error": "In our tests on 61 crystals, our DFT code and VASP agreed within 0.05 eV on a centre and 1 point on a share nine times in ten, but another choice of orbitals often changes a share by 10 to 60% of itself, and typically moves a centre by 0.1 eV, or by 0.3 for an early metal's d and 0.7 for a metal's p."}, "notes": ["Our DFT code projects the states on free atoms' orbitals, made orthogonal by Löwdin's method, and our own script averages over energy, so counts and shares are approximate.", "A shell's centre is the mean energy of the middle 80% of its filled states, over all its element's atoms, and its marks are the means around their 10% and 90% points. Its count includes its share of the bonds, so a formally empty shell has one too.", "In our tests against measurement (in arXiv:1505.05245 and arXiv:2007.11150), r²SCAN put the d states of Zn and Cd 1.6 to 3.2 eV too high.", "Energies are from the Fermi level, and states are counted down to −12 eV, or −17 for Sc 3d and Zn 3d. A shell may have gaps between its marks, so its centre is a mean and needn't be a level. Weight in a distant band can pull a mark far out, and the centre too.", "Densities of states are of both spins, and are converged to about 5%, except beside narrow peaks and in dips. Those at the Fermi level are averaged over about 0.1 eV, so beside a steep edge they take in its tail.", "The rest of the states lies in shells that aren't named, such as most elements' outer s, or in no orbital, as between the atoms. Most metals' empty p shells aren't projected on, so their neighbours' counts and shares take in part of that weight.", "The d shell of Sc is wide enough to take in part of the neighbours' states, so its weight in the filled states and at the Fermi level can be too high."], "structure": {"cell": {"a": 5.16, "c": 25.393}, "sites": [["Sc", "3a", 0, 0, 0], ["Sc", "6c", 0, 0, 0.1453], ["Pd", "6c", 0, 0, 0.3344], ["Zn", "3b", 0, 0, 0.5], ["Zn", "18h", 0.1643, 0.8357, 0.2493]], "relaxed_in": "r²SCAN", "starting_structure": "a calculated one from the Alexandria database"}, "values": {"filled_shells": {"Sc 3d": {"electrons_per_atom": 2.0, "centre_eV": -1.63, "lower_mark_eV": -5.5, "upper_mark_eV": -0.2}, "Pd 4d": {"electrons_per_atom": 9.5, "centre_eV": -3.18, "lower_mark_eV": -4.8, "upper_mark_eV": -1.8}, "Zn 3d": {"electrons_per_atom": 10.0, "centre_eV": -7.48, "lower_mark_eV": -8.0, "upper_mark_eV": -7.0}}, "states_at_the_fermi_level_per_eV_per_atom": 0.63, "mean_states_per_eV_per_atom_in_ranges_from_the_fermi_level": {"−1.5 to 0 eV": 0.48, "−0.3 to 0 eV": 0.59, "0 to 0.3 eV": 0.75, "0 to 1.5 eV": 0.57}, "shares_at_the_fermi_level_percent": {"Sc 3d": 55, "Pd 4d": 6, "Zn 3d": 1, "the rest": 38}, "states_at_the_fermi_level_per_eV_per_atom_of_its_element": {"Sc 3d": 1.38, "Pd 4d": 0.21, "Zn 3d": 0.014}}, "ground_state": {"method": "r²SCAN", "program": "our DFT code", "energy_above_hull_meV_per_atom": 54, "magnetic_order": "none"}, "notes_on_the_results": {"notes": ["Within 1.5 eV of the Fermi level the density of states, per eV and atom and averaged over about 0.1 eV, is highest (0.96) at +0.45 eV. It stays above half of that from −0.53 to +0.88 eV. Within 1.5 eV of the Fermi level it is lowest (0.26) at the upper end of that range."]}, "run_times": {"this_property": ["Our DFT code, r²SCAN single point with density of states (12 atoms, 8×8×8 k-mesh, 15×15×15 k-mesh for the density of states): 40 s on 16 vCPUs (AMD EPYC)."]}}